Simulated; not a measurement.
{"formula": "K3Ac2ScS6", "space_group": "C2/m", "property": "orbital make-up of the electronic states", "method": {"name": "r²SCAN+rVV10, with Löwdin's projections of the states", "program": "our DFT code", "known_error": "In our tests on 61 crystals, our DFT code and VASP agreed within 0.05 eV on a centre and 1 point on a share nine times in ten, but another choice of orbitals often changes a share by 10 to 60% of itself, and typically moves a centre by 0.1 eV, or by 0.3 for an early metal's d and 0.7 for a metal's p."}, "notes": ["Our DFT code projects the states on free atoms' orbitals, made orthogonal by Löwdin's method, and our own script averages over energy, so counts and shares are approximate.", "A shell's centre is the mean energy of the middle 80% of its filled states, over all its element's atoms, and its marks are the means around their 10% and 90% points. Its count includes its share of the bonds, so a formally empty shell has one too.", "Energies are from the valence-band top, and states are counted down to −12 eV, or −17 for K 3p, Sc 3d, Ac 6d and S 3p. A shell may have gaps between its marks, so its centre is a mean and needn't be a level. Weight in a distant band can pull a mark far out, and the centre too.", "The shares of the highest filled and the lowest empty state are means over any states that are degenerate with them. Those within 0.3 eV can differ, since a flatter band nearby can outweigh that state.", "The rest of the states lies in shells that aren't named, such as most elements' outer s, or in no orbital, as between the atoms. Most metals' empty p shells aren't projected on, so their neighbours' counts and shares take in part of that weight.", "The d shells of Sc and Ac are wide enough to take in part of the neighbours' states, so their weight in the filled states can be too high.", "The f shell of Ac is empty in the free atom, so its count is mixed in from other states, and its weight in the filled states depends much on the projection.", "The values leave out spin–orbit coupling.", "The remaining notes are on the crystal's structure and ground state.", "The gap in r²SCAN+rVV10 is typically 20 to 30% too narrow, by our tests."], "values": {"filled_shells": {"K 3p": {"electrons_per_atom": 6.0, "centre_eV": -12.58, "lower_mark_eV": -12.7, "upper_mark_eV": -12.4}, "Sc 3d": {"electrons_per_atom": 1.5, "centre_eV": null, "lower_mark_eV": null, "upper_mark_eV": -0.8}, "Ac 6d": {"electrons_per_atom": 1.8, "centre_eV": null, "lower_mark_eV": null, "upper_mark_eV": -0.7}, "Ac 5f": {"electrons_per_atom": 0.5, "centre_eV": -1.91, "lower_mark_eV": -10.3, "upper_mark_eV": -0.2}, "S 3p": {"electrons_per_atom": 4.9, "centre_eV": -1.09, "lower_mark_eV": -2.2, "upper_mark_eV": -0.2}}, "shares_within_0.3_eV_of_the_valence_band_top_percent": {"S 3p": 90, "Ac 5f": 4, "Ac 6d": 2, "the rest": 4}, "shares_within_0.3_eV_of_the_conduction_band_bottom_percent": {"Sc 3d": 42, "Ac 6d": 35, "S 3p": 7, "Ac 5f": 2, "the rest": 14}, "shares_of_the_highest_filled_state_percent": {"S 3p": 90, "Ac 5f": 7, "Ac 6d": 1, "the rest": 2}, "shares_of_the_lowest_empty_state_percent": {"Ac 6d": 40, "Sc 3d": 38, "S 3p": 6, "Ac 5f": 1, "the rest": 16}}, "structure": {"cell": {"a": 7.307, "b": 12.66, "c": 7.684, "beta": 108.58}, "sites": [["K", "2a", 0, 0, 0], ["K", "4g", 0, 0.3327, 0], ["Sc", "2d", 0, 0.5, 0.5], ["Ac", "4h", 0, 0.1665, 0.5], ["S", "4i", 0.2679, 0, 0.7072], ["S", "8j", 0.2209, 0.3488, 0.7089]], "relaxed_in": "r²SCAN+rVV10", "starting_structure": "a calculated one from the Alexandria database"}, "ground_state": {"method": "r²SCAN+rVV10", "program": "our DFT code", "energy_above_hull_meV_per_atom": 43, "magnetic_order": "none"}, "notes_on_the_results": {"notes": ["Part of Sc 3d lies far down, among the s bands, which pull its lower mark down to −7.1 eV, and can pull its centre too, which comes out at −1.56 eV, so neither is given as a value.", "Part of Ac 6d lies far down, among the s bands, which pull its lower mark down to −11.1 eV, and can pull its centre too, which comes out at −3.16 eV, so neither is given as a value.", "The highest energy at which K 3p holds most of the states is −12.44 eV, and the next band begins 1.05 eV above that."]}, "run_times": {"this_property": ["Our DFT code, r²SCAN+rVV10 single point with density of states (12 atoms, 4×4×4 k-mesh, 648-point k-mesh for the density of states): 44 s on 16 vCPUs (Intel Xeon)."]}}